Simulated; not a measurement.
{"formula": "BiSBr", "space_group": "Pnma", "property": "relaxed structure and ground state", "method": {"name": "RPBE", "program": "dft", "in_general": "The crystal is relaxed with density functional theory in a plane-wave PAW code, using RPBE, a GGA functional, with spin. DFT starts from a learned potential's guess (PET-MAD or PET-OMat) where that lies near the starting structure, and from the starting structure too where the guess goes far. A few collinear magnetic orders are tried wherever a moment survives, and the relaxation keeps the starting symmetry unless such an order lowers it. All this is at 0 K, for perfectly ordered crystals, without zero-point energy, spin–orbit coupling, a Hubbard U or long-range dispersion forces.", "caveats": ["Spin–orbit coupling, which is left out, may narrow this gap. In our tests on 266 insulators with bismuth, pooled over methods from PBE and r²SCAN to hybrids and G₀W₀, it took 0.45 eV off the gap in the median, and up to 1.7."]}, "caution": "Some of these results are doubtful; see the notes after them.", "values": {"volume_Å3_per_atom": 42.64, "density_g_per_cm3": 4.17, "formation_energy_eV_per_atom": -0.538, "band_gap_eV": 2.14, "least_direct_gap_eV": 2.19, "magnetic_order": "none"}, "structure": {"cell": {"a": 9.649, "b": 4.199, "c": 12.629}, "sites": [["Bi", "4c", 0.0674, 0.25, 0.1203], ["S", "4c", 0.3402, 0.25, 0.4884], ["Br", "4c", 0.0516, 0.25, 0.7352]], "relaxed_in": "RPBE", "starting_structure": "a calculated one from the Materials Project", "before_relaxation": {"space_group": "Pnma", "cell": {"a": 8.39, "b": 4.085, "c": 10.011}, "sites": [["Bi", "4c", 0.128, 0.25, 0.1326], ["S", "4c", 0.3347, 0.25, 0.4524], ["Br", "4c", 0.0126, 0.25, 0.6789]]}}, "notes_on_the_results": {"notes": ["Relaxed BiSBr: space group Pnma, 12 atoms in the primitive cell, 42.64 Å³ per atom, 4.17 g/cm³", "Neighbours: Bi has 3 S (1 at 2.59 and 2 at 2.82 Å) and 2 Br at 3.01 Å [BiS₃Br₂ square pyramid]. S has 3 Bi (1 at 2.59 and 2 at 2.82 Å). Br has 2 Bi at 3.01 Å (88° apart). The shortest Bi–Bi distance is 3.92 Å.", "The strongest bonds, judged by their lengths, form chains, and the shortest contact between those is S–Br at 4.18 Å.", "DFT ends in this structure from a learned potential's guess, which lay near the starting structure.", "Formation energy: −0.538 eV per atom, from rhombohedral Bi (space group R-3m), orthorhombic S₈ (space group Fddd) and solid Br₂ (space group Cmce).", "Magnetism: no moments survive from a start with parallel spins.", "Band gap (RPBE): 2.14 eV, indirect, from a point near k = (0, 0.2, 0) to Γ. At their nearest, the two edges' k-points lie 0.30 Å⁻¹ apart. The least direct gap is 2.19 eV, at Γ. Spin–orbit coupling, which is left out, may narrow this gap. In our tests on 266 insulators with bismuth, pooled over methods from PBE and r²SCAN to hybrids and G₀W₀, it took 0.45 eV off the gap in the median, and up to 1.7. Here k is in the reciprocal axes of the conventional cell."], "on_the_method": {"caveats": ["Its layers, chains or molecules are all but unbound in this functional, so its volume probably depends on where the relaxation stopped."]}}, "run_times": {"this_calculation": ["RPBE single point (12 atoms, 36 k-points, spin-polarised): 18 s on 4 vCPUs (Intel Xeon).", "RPBE relaxation, 2 runs (12 atoms): 87 s (20 k-points, 12 steps) and 3.7 min (36 k-points, 29 steps) on 4 vCPUs (Intel Xeon).", "RPBE relaxation (12 atoms, 84 k-points, 2 steps): 7 s on 16 vCPUs (AMD EPYC).", "RPBE single point with band energies, 2 runs (12 atoms, 20 k-points): 8 s (bands at 10 k-points) and 23 s (bands at 55 k-points) on 4 vCPUs (Intel Xeon).", "Together these used 26 vCPU-minutes."]}}